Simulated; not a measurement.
{"formula": "K2CeSnTe4", "space_group": "P2/m", "property": "band gap", "method": {"name": "HSE06, without phonons or spin–orbit coupling", "program": "dft", "known_error": "In our tests HSE06 left no gap in two magnets that are measured to have one of about 1 eV or more."}, "notes": ["The calculation keeps the crystal's symmetry, so it could miss a gap that needs orbitals or charges to order, or atoms to pair.", "The remaining notes are on the crystal's structure and ground state.", "r²SCAN leaves the 4f electron of trivalent Ce at the Fermi level, which can make an insulator a metal. A partly filled 4f shell has several states in r²SCAN, and a calculation can end in one that is up to 0.1 eV per atom above the lowest.", "r²SCAN+rVV10 can give a metal moments that are too large, or that the real one lacks, and can choose the wrong order."], "caution": "Some of these results are doubtful; see the notes after them.", "structure": {"cell": {"a": 7.938, "b": 4.507, "c": 8.514, "beta": 107.6}, "sites": [["K", "1a", 0, 0, 0], ["K", "1e", 0.5, 0.5, 0], ["Ce", "1f", 0, 0.5, 0.5], ["Sn", "1g", 0.5, 0, 0.5], ["Te", "2m", 0.2424, 0, 0.7143], ["Te", "2n", 0.2669, 0.5, 0.2895]], "relaxed_in": "r²SCAN+rVV10", "starting_structure": "a calculated one from the Alexandria database"}, "values": {"band_gap_eV": 0.0}, "ground_state": {"method": "r²SCAN+rVV10", "program": "dft", "energy_above_hull_meV_per_atom": 50, "band_gap_eV": 0.0, "band_gap_with_spin_orbit_eV": 0.0, "magnetic_order": "ferromagnetic"}, "notes_on_the_results": {"notes": ["It isn't counted as a half-metal in HSE06: the majority spin has a gap of 1.66 eV, but the Fermi level lies at or beyond its lower edge.", "HSE06's state is the lower of two that were found with the d or f orbitals filled differently, by 8 meV per atom.", "The remaining notes are on the crystal's structure and ground state.", "Spin–orbit coupling takes the ground state's density of states at the Fermi level from 1.12 to 0.60 per eV per atom. So large a change may come from a sharp peak, and is then unreliable."]}, "run_times": {"this_property": ["HSE06 single point with band energies, 2 runs (8 atoms, 54 k-points, bands at 16 k-points, spin-polarised): 11 to 25 min each on 16 vCPUs (Intel Xeon).", "PBEsol+U single point, 3 runs (8 atoms, 12 k-points, spin-polarised): 10 s to 1.7 min each on 4 vCPUs (Intel Xeon), summing to 2.4 min.", "PBEsol+U search for the lowest filling of the orbitals (8 atoms, 12 k-points, spin-polarised, light settings): 27 s on 4 vCPUs (Intel Xeon).", "Together these used 9.7 vCPU-hours."]}}